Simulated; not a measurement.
{"formula": "Hf4RuIr3", "space_group": "I4/mmm", "property": "relaxed structure and formation energy", "method": {"name": "r²SCAN", "program": "dft", "known_error": "On alloys and other crystals with few anions or none in our tests, it missed measured formation enthalpies by 0.05 eV per atom and volumes by 1.5% on average. Its competing phases and elements may have used any of our builds. Put on one zero, their energies agreed within 0.13 meV per atom in nine of ten, but about one magnetic run in fifty ended in another state."}, "notes": ["A learned potential took the relaxation's first steps, and DFT finished it. No distortion of lower symmetry was looked for, except any that an order of spins or orbitals brings, so the crystal may be unstable against one.", "The values with spin–orbit coupling rest on a further run, with no atom moved. All the others leave it out.", "The hull is built from a list of measured and predicted phases of these elements, in the same method. Most of those were relaxed by a learned potential and then loosely by DFT, which in a few left the potential's cell as it was.", "In our tests the cohesive energies of 22 transition metals missed by 0.4 eV per atom on average, and a compound carries its elements' errors in proportion.", "The states at the Fermi level are averaged over about 0.1 eV.", "A label such as Ir1 counts that element's sites, in the structure's order.", "The formation energy is relative to hcp Hf, hcp Ru and fcc Ir.", "Our list of phases has no other structure of this formula, so none was compared."], "structure": {"cell": {"a": 4.506, "c": 13.685}, "sites": [["Hf", "8g", 0, 0.5, 0.1243], ["Ru", "2a", 0, 0, 0], ["Ir", "2b", 0, 0, 0.5], ["Ir", "4e", 0, 0, 0.2361]], "relaxed_in": "r²SCAN", "before_relaxation": {"source": "a calculated one from the Alexandria database", "space_group": "I4/mmm", "cell": {"a": 4.517, "c": 13.734}, "sites": [["Hf", "8g", 0, 0.5, 0.1243], ["Ru", "2a", 0, 0, 0], ["Ir", "2b", 0, 0, 0.5], ["Ir", "4e", 0, 0, 0.2392]]}}, "values": {"formation_energy_eV_per_atom": -0.932, "energy_above_hull_meV_per_atom": 74, "cohesive_energy_eV_per_atom": 7.57, "band_gap_eV": 0.0, "states_at_fermi_level_per_eV_per_atom": 0.49, "unenhanced_sommerfeld_coefficient_mJ_per_K2_per_mol_of_atoms": 1.16, "density_g_per_cm3": 16.64, "volume_Å3_per_atom": 17.36, "magnetic_order": "none", "formation_energy_with_spin_orbit_eV_per_atom": -0.938, "band_gap_with_spin_orbit_eV": 0.0, "states_at_fermi_level_with_spin_orbit_per_eV_per_atom": 0.49, "dimensions_of_bonding": 3, "is_polar": false, "nearest_neighbours_Å": {"Hf–Ir": 2.72, "Hf–Ru": 2.82}, "neighbours": {"Hf": "6 Ir (2 at 2.72, 2 at 2.82 and 2 at 2.95 Å), 2 Ru at 2.82 Å and 6 Hf (4 at 3.19, 1 at 3.40 and 1 at 3.44 Å)", "Ru": "8 Hf at 2.82 Å and 6 Ir (4 at 3.19 and 2 at 3.23 Å)", "Ir1": "8 Hf at 2.82 Å and 4 Ru at 3.19 Å", "Ir2": "8 Hf (4 at 2.72 and 4 at 2.95 Å), 4 Ir at 3.21 Å and 1 Ru at 3.23 Å"}, "lowest_mixture_of_other_formulas": [{"formula": "HfIr", "space_group": "Cmcm", "share_of_atoms": 0.75, "formation_energy_eV_per_atom": -1.053, "structure_is_by_analogy": true}, {"formula": "HfRu", "space_group": "Pm-3m", "share_of_atoms": 0.25, "formation_energy_eV_per_atom": -0.864, "structure_is_from": "the Materials Project"}], "energy_above_that_mixture_meV_per_atom": 74}, "notes_on_the_results": {"notes": ["No lower state came from starting with parallel or opposed spins."]}, "run_times": {"relaxation_and_ground_state": ["The learned potential PET-MAD, first guess at the structure, which DFT may not use (8 atoms): 12 s on 4 vCPUs (AMD EPYC).", "r²SCAN single point, 9 runs: from 6 s (8 atoms, 243 k-points, light settings) to 72 s (16 atoms, 128 k-points, spin-polarised, light settings) on 4 vCPUs, summing to 3.1 min.", "r²SCAN single point, 2 runs (16 atoms, spin-polarised, light settings): 13 s (128 k-points) and 20 s (144 k-points) on 16 vCPUs (AMD EPYC).", "r²SCAN relaxation (8 atoms, 256 k-points, 5 steps): 15 s on 4 vCPUs (AMD EPYC).", "r²SCAN single point with band energies (8 atoms, 288 k-points, bands at 172 k-points): 40 s on 4 vCPUs (Intel Xeon).", "r²SCAN single point with density of states (8 atoms, 147 k-points, 1,176-point k-mesh for the density of states): 24 s on 4 vCPUs (Intel Xeon).", "r²SCAN+SOC single point with density of states (8 atoms, 147 k-points, 1,176-point k-mesh for the density of states): 17 s on 16 vCPUs (AMD EPYC).", "Together these used 32 vCPU-minutes."]}}